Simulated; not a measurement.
{"formula": "La2ZnSnSe5", "space_group": "Cmc2_1", "property": "relaxed structure and formation energy", "method": {"name": "r²SCAN+rVV10", "program": "dft"}, "notes": ["The values with spin–orbit coupling rest on a further run, with no atom moved. All the others leave it out.", "The hull is built from a list of measured and predicted phases of these elements, in the same method. Most of those were relaxed by a learned potential and then loosely by DFT, which in a few left the potential's cell as it was.", "A label such as La1 counts that element's sites, in the structure's order.", "Our list of phases has no other structure of this formula, so none was compared."], "caution": "Some of these results are doubtful; see the notes after them.", "values": {"formation_energy_eV_per_atom": -1.541, "energy_above_hull_meV_per_atom": 58, "cohesive_energy_eV_per_atom": 4.55, "band_gap_eV": 0.67, "gap_is_direct": false, "least_direct_gap_eV": 1.03, "density_g_per_cm3": 6.16, "volume_Å3_per_atom": 25.66, "magnetic_order": "none", "formation_energy_with_spin_orbit_eV_per_atom": -1.538, "band_gap_with_spin_orbit_eV": 0.67, "least_direct_gap_with_spin_orbit_eV": 1.02, "dimensions_of_bonding": 3, "is_polar": true, "nearest_neighbours_Å": {"Zn–Se": 2.43, "Sn–Se": 2.88, "La–Se": 3.05}, "neighbours": {"La1": "8 Se at 3.11 to 3.18 Å", "La2": "8 Se at 3.05 to 3.52 Å", "Zn": "4 Se (1 at 2.43, 2 at 2.46 and 1 at 2.61 Å) [ZnSe₄, with angles of 87, 110, 115 and 116°]", "Sn": "6 Se at 2.88 to 2.98 Å [SnSe₆ octahedron, angles 86 to 96°]", "Se1": "2 Zn at 2.46 Å (116° apart), 1 Sn at 2.98 Å and 2 La at 3.18 and 3.44 Å", "Se2": "2 Sn at 2.91 Å and 3 La (2 at 3.05 and 1 at 3.18 Å)", "Se3": "1 Zn at 2.61 Å, 2 Sn at 2.97 Å and 3 La (2 at 3.12 and 1 at 3.52 Å)", "Se4": "1 Sn at 2.88 Å and 4 La (2 at 3.11 and 2 at 3.16 Å)", "Se5": "1 Zn at 2.43 Å and 4 La (2 at 3.06 and 2 at 3.15 Å)"}, "shortest_distances_of_other_pairs_Å": {"Zn–Sn": 3.48, "La–Sn": 3.87, "La–Zn": 4.0}, "lowest_mixture_of_other_formulas": [{"formula": "La2Se3", "space_group": "Pnma", "share_of_atoms": 0.556, "formation_energy_eV_per_atom": -2.356, "structure_is_by_analogy": true}, {"formula": "SnSe", "space_group": "Pnma", "share_of_atoms": 0.222, "formation_energy_eV_per_atom": -0.478, "structure_is_from": "the Materials Project"}, {"formula": "ZnSe", "space_group": "F-43m", "share_of_atoms": 0.222, "formation_energy_eV_per_atom": -0.828, "structure_is_from": "the Materials Project"}], "energy_above_that_mixture_meV_per_atom": 58}, "structure": {"cell": {"a": 4.163, "b": 18.092, "c": 12.266}, "sites": [["La", "4a", 0, 0.1104, 0], ["La", "4a", 0, 0.1268, 0.3777], ["Zn", "4a", 0, 0.4443, 0.2336], ["Sn", "4a", 0, 0.2043, 0.6716], ["Se", "4a", 0, 0.0423, 0.629], ["Se", "4a", 0, 0.2863, 0.006], ["Se", "4a", 0, 0.3199, 0.3409], ["Se", "4a", 0, 0.3634, 0.6847], ["Se", "4a", 0, 0.4948, 0.9107]], "relaxed_in": "r²SCAN+rVV10", "before_relaxation": {"source": "a calculated one from the Alexandria database", "space_group": "Cmc2_1", "cell": {"a": 4.186, "b": 18.345, "c": 12.331}, "sites": [["La", "4a", 0, 0.11, 0], ["La", "4a", 0, 0.1255, 0.3789], ["Zn", "4a", 0, 0.4434, 0.2312], ["Sn", "4a", 0, 0.2049, 0.6709], ["Se", "4a", 0, 0.0433, 0.6237], ["Se", "4a", 0, 0.2854, 0.0029], ["Se", "4a", 0, 0.321, 0.3419], ["Se", "4a", 0, 0.3638, 0.6849], ["Se", "4a", 0, 0.4952, 0.9094]]}}, "notes_on_the_results": {"notes": ["DFT reaches this structure both by itself and after a learned potential has taken the relaxation's first steps. No distortion of lower symmetry was looked for, except any that an order of spins or orbitals brings, so the crystal may be unstable against one.", "With a gap as narrow as this crystal's, r²SCAN+rVV10 can put the wrong valley lowest, as it does in Ge.", "Through its 8 Se, La1 shares faces with 3 La, edges with 3 La, 2 Zn and 3 Sn, and corners with 4 La, 2 Zn and 3 Sn. Through its 8 Se, La2 shares faces with 3 La and 1 Sn, edges with 3 La and 2 Sn, and corners with 4 La, 5 Zn and 2 Sn. Through its 4 Se, Zn shares edges with 2 La and 2 Sn, and corners with 7 La and 2 Zn (Zn–Se–Zn 116°). Through its 6 Se, Sn shares a face with 1 La, edges with 5 La, 2 Zn and 2 Sn, and corners with 5 La.", "The formation energy is relative to double hcp La, hcp Zn, grey Sn and trigonal Se.", "No moments survive from a start with parallel spins.", "The band gap is indirect, from a point near k = (0.28, 1, 0) to the zone-boundary point k = (0, 1, 0). The least direct gap lies at a point near k = (0, 1, 0.28). Here k is in the reciprocal axes of the conventional cell.", "At its size, the gap in r²SCAN+rVV10 is typically 20 to 40% too narrow, by our tests, and can be under half the real one."], "on_the_method": {"known_error": "On compounds with a large volume per atom in our tests, it missed measured formation enthalpies by 0.06 eV per atom and volumes by 1.7% on average. Its competing phases and elements may have used any of our builds. Put on one zero, their energies agreed within 0.13 meV per atom in nine of ten, but about one magnetic run in fifty ended in another state."}}, "run_times": {"relaxation_and_ground_state": ["The learned potential PET-MAD, first guess at the structure, which DFT may not use (18 atoms): 14 s on 4 vCPUs (AMD EPYC).", "r²SCAN+rVV10 single point, 3 runs (18 atoms): from 22 s (24 k-points) to 48 s (24 k-points, spin-polarised) on 4 vCPUs (AMD EPYC), summing to 1.8 min.", "r²SCAN+rVV10 single point, 2 runs (18 atoms, 80 k-points): 15 to 18 s each on 16 vCPUs (AMD EPYC).", "r²SCAN+rVV10 relaxation, 2 runs (18 atoms): 17 s (20 k-points, 5 steps) and 40 s (81 k-points, 8 steps) on 16 vCPUs (AMD EPYC).", "r²SCAN+rVV10 single point with band energies, 3 runs (18 atoms, 80 k-points): from 23 s (bands at 20 k-points) to 36 s (bands at 86 k-points) on 16 vCPUs (AMD EPYC), summing to 87 s.", "r²SCAN+rVV10+SOC single point with band energies (18 atoms, 24 k-points, bands at 15 k-points): 43 s on 16 vCPUs (AMD EPYC).", "Together these used 67 vCPU-minutes."]}}